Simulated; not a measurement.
{"formula": "SrTiN2", "space_group": "P4/nmm", "property": "point defect", "of": {"defect": "Ti vacancy"}, "method": {"name": "r²SCAN supercell at one k-point, searched from several starting structures in PBEsol, corrected for its size, and set against HSE06's band edges", "program": "VASP 6.6.1, with our DFT code for the band edges and the permittivity, and pydefect 0.10.1 for the correction", "known_error": "This sort of defect wasn't checked systematically, but donors' levels deeper than 0.1 eV were 0.4 eV from measured ones on average, and anion vacancies' 0.6 eV; formation energies were 0.5 eV off for Schottky and Frenkel pairs, nearly all in halides, and a like calculation of neutral oxygen vacancies was 0.8 eV off."}, "notes": ["Charges from +2 to −4 were calculated, in a supercell of 64 atoms whose images lie 10.9 Å apart. There, at one mean-value k-point, away from Γ, VASP relaxed 32 defect structures with PBEsol, and then, with r²SCAN, the best at each charge that the defect held. A relaxation stops, often at its first step in the second functional, once it is predicted to gain under 4 meV more in the first or 8 meV in the second, and that gain is counted. One that runs out of steps may have up to 50 meV left. The size correction (after Kumagai and Oba) uses a static permittivity of 19 to 28 by axis.", "N₂ is taken as no richer than at 1000 K and 1 bar, and all else is at 0 K.", "The remaining notes are on the crystal's structure and ground state.", "The gap in r²SCAN is typically 20 to 30% too narrow, by our tests."], "caution": "Some of these results are doubtful; see the notes after them.", "values": {"host_band_gap_eV": 1.96, "stable_charges": null, "transition_levels": [{"charges": "-2/-3", "above_valence_band_eV": null, "below_conduction_band_eV": null}, {"charges": "-3/-4", "above_valence_band_eV": 1.9, "below_conduction_band_eV": 0.05}], "formation_energy_with_fermi_level_at_valence_band_top_eV": {"+2": 3.0, "-2": null, "-3": 9.11, "-4": 11.02}, "formation_energy_with_fermi_level_in_mid_gap_eV": null, "growth_for_these_energies": {"favours_the_defect": "most", "chemical_potentials_from_elements_at_0_K_eV": {"Ti": -3.71}, "in_equilibrium_with": ["N₂ gas at 1000 K and 1 bar", "solid Sr₅Ti₂N₆ (structure by analogy)"]}, "opposite_growth": {"chemical_potentials_from_elements_at_0_K_eV": {"Ti": -1.33}, "in_equilibrium_with": ["elemental Sr", "solid TiN from the Materials Project"], "adds_to_formation_energy_eV": 2.38}, "unpaired_electrons": {"-3": 1, "-4": 0}}, "structure": {"origin_choice": 2, "cell": {"a": 3.879, "c": 7.706}, "sites": [["Sr", "2c", 0.25, 0.25, 0.3382], ["Ti", "2c", 0.25, 0.25, 0.9133], ["N", "2a", 0.75, 0.25, 0], ["N", "2c", 0.25, 0.25, 0.6765]], "relaxed_in": "r²SCAN", "starting_structure": "a calculated one from the Materials Project"}, "ground_state": {"method": "r²SCAN", "program": "our DFT code", "energy_above_hull_meV_per_atom": 0, "magnetic_order": "none"}, "notes_on_the_results": {"notes": ["Aligned by the mean electrostatic potential, HSE06's valence-band top lies 0.46 eV below r²SCAN's, and its conduction-band bottom 0.32 eV above r²SCAN's, whose gap is 1.17 eV with the supercell's settings. Unless it is said below, a deep level stays put while those edges move, so its depth changes by that edge's shift.", "The level (−2/−3) isn't given: a further hole may well be held like the one before it, but this method can't show how deeply. Whatever that state's energy, the charges −1 and −3 cross 0.95 eV above the valence-band top and 1.01 eV below the conduction-band bottom.", "At a charge of −4, its 5 nearest N (at first 1.82 to 2.05 Å away) move by 0.2 to 0.5 Å outwards. At a charge of −3, with one unpaired electron and 84% of the atoms' spin on one N, its 5 nearest N (at first 1.82 to 2.05 Å away) move about 0.25 Å outwards. At a charge of +2, one N atom nearby moves 2.4 Å, into the empty site, and then has 1 N at 1.15 Å. At a charge of +1 the defect has the localised electron. 39% of its orbital is on one N, with 30% on another N nearby. The first N's 4 bonds to Sr, of 3.11 to 3.16 Å, change by between −0.26 and +0.09 Å. The N moves 0.31 Å relative to those neighbours.", "The following capture's numbers are only for information, and aren't settled, since the energy of one of its two charges isn't. At a charge of +1 the defect can capture a hole from the valence-band top, which frees 0.98 eV. The atoms then move, by 2.1 amu^½ Å in mass-weighted distance, and give 0.42 eV to phonons, so the emission peaks at 0.56 eV. Of that relaxation, 0.15 eV is the correction for the cell's size, mostly for the ions' polarisation beyond it. The motion and its forces are only those within the cell. By the forces that set off that motion, the phonons' mean energy is 90 meV, and so the Huang–Rhys factor is 4.7. That makes the band 0.46 eV wide at half its height in the cold, and 0.47 eV at 300 K. The two states' parabolas cross 0.19 eV up, which is the classical barrier to capture without light. Any error in HSE06's gap passes into these energies.", "At a charge of −2 or above, the vacancy's holes can bond the anions around it in many ways. So further starting structures brought those anions together, or moved one towards the empty site. The most promising new structures, if any, were also relaxed in r²SCAN, and count where it finds them clearly lower. A still lower one isn't ruled out. That near the conduction-band bottom, and at so high a charge, (−3/−4) may not lie in the gap at all, given the error of the correction for the cell's size.", "These further numbers aren't settled. By r²SCAN's own states, at +2, +1, 0, −1, −2, −3 and −4, without the trapped one, (−2/−3) lies 0.13 eV inside the valence band, and (+2/−3) lies 0.73 eV below the conduction-band bottom.", "Whether a charge more positive than −2 is stable isn't known, since that turns on an energy that this method can't give.", "These numbers aren't settled, and are only for information. The charges that came out stable are +2, +1, −3 and −4. With the Fermi level at the valence-band top, the formation energy came out at 3.98 eV at a charge of +1, 5.51 eV at 0, 7.22 eV at −1 and 8.99 eV or less at −2. A bound isn't a run's energy, but that of the next charge with a weakly bound carrier added. A localised carrier's energy is from an orbital of the distorted cell without it, and moves with its band edge from r²SCAN to HSE06. Counted from the valence-band top, the runs put the level (+2/+1) at 0.98 eV and the level (+1/−3) at 1.28 eV. In mid-gap the formation energy came out at 4.96 eV.", "The size correction reaches 2.0 eV, so the energy at a charge of −4 is less sure. The level (−3/−4) lies inside r²SCAN's own conduction band, and would leave the gap if it moved with that edge to HSE06's. Only the nearest neighbours are listed, so longer bonds may be left out."]}, "run_times": {"this_property": ["Our DFT code, r²SCAN single point (8 atoms, 72 k-points): 4 s on 4 vCPUs (AMD EPYC).", "Our DFT code, HSE06 single point with band energies (8 atoms, 128 k-points, bands at 4 k-points): 36 s on 16 vCPUs (Intel Xeon).", "Our DFT code, r²SCAN single point with band energies (8 atoms, 216 k-points, bands at 4 k-points): 6 s on 4 vCPUs (Intel Xeon 6975P-C).", "Our DFT code, r²SCAN DFPT Γ-point phonons, permittivity and Born charges with their ground state (8 atoms, 192 k-points, further k-points of its own for the field's response): 53 s on 4 vCPUs (Intel Xeon 6975P-C).", "pydefect, finite-size charge corrections, 38 runs: 2 to 3 s each on 4 vCPUs, summing to 85 s.", "Its runs, timed or not, include those on the perfect crystal, and any on an element, but not those behind its hull of competing phases."]}}